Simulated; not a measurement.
{"formula": "KTl3Cr2O8", "space_group": "P-3m1", "property": "band gap", "method": {"name": "HSE06, without phonons or spin–orbit coupling, but for the values that name the coupling", "program": "dft", "known_error": "We have no test on chromates, and in our tests on 35 oxides of other early transition metals with wide gaps, HSE06 lay 1.0 eV above the measured edge of absorption on average."}, "notes": ["The chromate ion also absorbs light below this gap, by an excitation within the ion, so the gap is no edge of absorption.", "The change that spin–orbit coupling makes to the gap is from HSE06 made self-consistent with it."], "values": {"band_gap_eV": 3.32, "gap_type": "indirect", "valence_top_at": "Γ", "conduction_bottom_at": "A", "least_direct_gap_eV": 3.48, "least_direct_gap_at": "Γ", "band_gap_with_spin_orbit_eV": 3.2, "least_direct_gap_with_spin_orbit_eV": 3.36}, "structure": {"cell": {"a": 5.956, "c": 8.094}, "sites": [["K", "1a", 0, 0, 0], ["Tl", "1b", 0, 0, 0.5], ["Tl", "2d", "1/3", "2/3", 0.1909], ["Cr", "2d", "1/3", "2/3", 0.695], ["O", "2d", "1/3", "2/3", 0.4926], ["O", "6i", 0.1832, 0.8168, 0.7639]], "relaxed_in": "r²SCAN", "starting_structure": "a calculated one from the Alexandria database"}, "ground_state": {"method": "r²SCAN", "program": "dft", "energy_above_hull_meV_per_atom": 3, "band_gap_eV": 2.56, "band_gap_with_spin_orbit_eV": 2.45, "magnetic_order": "none"}, "run_times": {"this_property": ["HSE06 single point with band energies (14 atoms, 36 k-points, bands at 3 k-points): 24 s on 16 vCPUs (Intel Xeon).", "HSE06 single point (14 atoms, 18 k-points): 5 s on 16 vCPUs (AMD EPYC).", "HSE06+SOC single point (14 atoms, 18 k-points): 58 s on 16 vCPUs (Intel Xeon).", "Together these used 23 vCPU-minutes."]}}